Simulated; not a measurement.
{"formula": "CoFeS2", "space_group": "Aem2", "property": "altermagnetism and spin splitting", "method": {"name": "r²SCAN+rVV10", "program": "dft", "known_error": "Its classing of a given order agreed with a second analysis for all 137 antiferromagnets in our tests, so it is as sure as the calculated order and structure."}, "notes": ["These values belong to the calculated collinear order, which may well not be the real one, and another order would have others.", "The remaining notes are on the crystal's structure and ground state.", "r²SCAN's large moments can open a gap in a chalcogenide or pnictide of Fe, Co or Ni that is really a metal, as FeSe is, though a real gap may also be over twice as wide.", "r²SCAN+rVV10 can choose the wrong magnetic order, or give one to a crystal that really has none."], "values": {"is_altermagnet": false, "largest_spin_moment_within_a_sphere_μB": 3.08}, "structure": {"cell": {"a": 3.65, "b": 7.683, "c": 10.077}, "sites": [["Co", "4a", 0, 0, 0], ["Fe", "4c", 0.4898, 0.25, 0.0198], ["S", "4b", 0.5, 0, 0.1389], ["S", "4c", 0.017, 0.25, 0.3834]], "relaxed_in": "r²SCAN+rVV10", "starting_structure": "a calculated one from the Alexandria database"}, "ground_state": {"method": "r²SCAN+rVV10", "program": "dft", "energy_above_hull_meV_per_atom": 65, "magnetic_order": "antiferromagnetic"}, "notes_on_the_results": {"notes": ["In the calculated order, spins are parallel out to 2.63 Å, and opposed in all of the Co–Fe pairs at 2.68 Å and in all of the Co–Co pairs at 3.65 Å. The real crystal's pattern can be another.", "It isn't an altermagnet, since a translation takes one spin's atoms to the other's, which makes the two spins' bands the same at every k-point. None of the orders that were searched is one.", "The remaining notes are on the crystal's structure and ground state.", "The crystal's relaxation began in space group P-4m2 with 4 atoms in the primitive cell, and didn't keep that symmetry."]}}